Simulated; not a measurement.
{"formula": "Cs4P2Se6·4H2O", "space_group": "Pnnm", "property": "effective masses", "method": {"name": "r²SCAN without spin–orbit coupling or phonons, as the bare bands' conductivity masses, averaged over each edge's carriers at 300 K", "program": "The DFT code and BoltzTraP2 26.3.1", "known_error": "In our tests against HSE06 with spin–orbit coupling, r²SCAN's mean masses were 8% off for the electrons of 12 semiconductors and 13% off for the holes of nine, which were mostly too light."}, "notes": ["A carrier's mass is the harmonic mean over directions.", "The distance to the next band is the least at one k-point, among the states within 0.1 eV of the edge.", "Coordinates of k are in the reciprocal axes of the conventional cell.", "The remaining notes are on the crystal's structure and ground state.", "The gap in r²SCAN is typically 20 to 30% too narrow, by our tests."], "values": {"electron_mass_mₑ": 0.67, "electron_masses_by_direction_mₑ": {"along c": 0.41, "along b": 0.61, "along a": 2.4}, "electron_density_of_states_mass_mₑ": 1.2, "effective_density_of_conduction_states_at_300_K_per_cm3": 3.4e+19, "conduction_bottom_at": "near k = (0.27, 0, 0)", "distance_to_the_next_conduction_band_eV": 0.0, "hole_mass_mₑ": 1.8, "hole_masses_by_direction_mₑ": {"along c": 0.89, "along b": 2.7, "along a": 7.3}, "hole_density_of_states_mass_mₑ": 2.3, "effective_density_of_valence_states_at_300_K_per_cm3": 8.6e+19, "valence_top_at": "Γ", "distance_to_the_next_valence_band_eV": 0.0}, "structure": {"cell": {"a": 10.111, "b": 12.689, "c": 7.892}, "sites": [["Cs", "2a", 0, 0, 0], ["Cs", "2b", 0, 0, 0.5], ["Cs", "4g", 0.1137, 0.3271, 0], ["H", "8h", 0.083, 0.7527, 0.3], ["H", "8h", 0.1716, 0.8206, 0.1855], ["P", "4g", 0.3871, 0.9913, 0], ["O", "8h", 0.0909, 0.8238, 0.2544], ["Se", "4g", 0.3549, 0.8198, 0], ["Se", "8h", 0.1851, 0.5675, 0.2699]], "relaxed_in": "r²SCAN", "starting_structure": "a calculated one from the Materials Project"}, "ground_state": {"method": "r²SCAN", "program": "dft", "energy_above_hull_meV_per_atom": 0, "magnetic_order": "none"}, "run_times": {"this_property": ["r²SCAN single point with band energies, 6 runs (48 atoms, 12 k-points): from 22 s (bands at 18 k-points) to 1.9 min (bands at 320 k-points) on 16 vCPUs (AMD EPYC), summing to 7.0 min.", "BoltzTraP2, band interpolation and Boltzmann transport (48 atoms, 10 bands, 352 irreducible k-points): 7 s on 4 vCPUs (AMD EPYC).", "Together these used 1.9 vCPU-hours."]}}